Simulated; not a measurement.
{"formula": "Ba3HfSn2O9", "space_group": "P-3m1", "property": "band gap under pressure", "method": {"name": "r²SCAN, from cells of slightly less and more volume with the shape and atoms relaxed, at 0 K", "program": "dft", "known_error": "In our tests of r²SCAN on nine mostly stiff crystals without moments, the gap's dE/d ln V was on average 1.0 eV from the measured one and its dE/dP 7 meV per GPa, though a soft crystal's error per GPa can be many times that."}, "notes": ["The slopes leave out spin–orbit coupling, which can change them.", "The remaining notes are on the crystal's structure and ground state.", "The gap in r²SCAN is typically 20 to 30% too narrow, by our tests."], "structure": {"cell": {"a": 5.862, "c": 7.181}, "sites": [["Ba", "1a", 0, 0, 0], ["Ba", "2d", "1/3", "2/3", 0.3303], ["Hf", "1b", 0, 0, 0.5], ["Sn", "2d", "1/3", "2/3", 0.833], ["O", "3e", 0.5, 0, 0], ["O", "6i", 0.1671, 0.8329, 0.6673]], "relaxed_in": "r²SCAN", "starting_structure": "a calculated one from the Alexandria database"}, "values": {"gap_slope_with_pressure_meV_per_GPa": 78.9, "gap_slope_with_log_volume_eV": -12.9, "least_direct_gap_slope_with_log_volume_eV": -13.4, "hydrostatic_bulk_modulus_GPa": 163}, "ground_state": {"method": "r²SCAN", "program": "dft", "energy_above_hull_meV_per_atom": 0, "band_gap_eV": 3.37, "band_gap_with_spin_orbit_eV": 3.37, "magnetic_order": "none"}, "notes_on_the_results": {"notes": ["With 2% less and more volume (steps of 0.02 in ln V), and the shape and atoms relaxed, the pressure changes by +3.42 and −3.11 GPa, which is a bulk modulus of 163 GPa. Each 1% of volume changes a by 0.33% and c by 0.33%.", "The r²SCAN gap changes by +261 meV when squeezed and by −254 meV when stretched, so dE/d ln V is −12.88 eV and dE/dP is 78.9 meV per GPa.", "The least direct gap changes by +271 meV when squeezed and by −265 meV when stretched, so its dE/d ln V is −13.40 eV and its dE/dP is 82.1 meV per GPa."]}, "run_times": {"this_property": ["r²SCAN relaxation in a fixed cell, 5 runs (15 atoms, 243 k-points): from 9 s (2 steps) to 13 s (4 steps) on 16 vCPUs (AMD EPYC), summing to 52 s.", "r²SCAN single point with band energies, 3 runs (15 atoms, 4×4×4 k-mesh, bands at 36 k-points): 15 s each on 4 vCPUs (AMD EPYC), summing to 45 s.", "Together these used 17 vCPU-minutes."]}}